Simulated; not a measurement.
{"formula": "Ti2Se3", "space_group": "P2_1/m", "property": "band gap", "method": {"name": "HSE06, without phonons or spin–orbit coupling", "program": "dft", "known_error": "In our tests on 44 magnetic insulators of 3d metals, HSE06 missed the measured gap, mostly an edge of absorption, by 0.7 eV on average, and was usually too wide."}, "notes": ["Whether the gap is direct is judged in the zone of the magnetic cell, which is twice as large as the crystal's primitive cell and folds its bands.", "HSE06 can hold up moments and open a false gap in a compound that is really a metal, as many with one d electron or a mixed valence are.", "The remaining notes are on the crystal's structure and ground state.", "Without a U, r²SCAN can turn an insulating sulfide or selenide with moments into a metal, as r²SCAN did GaV₄S₈ in our tests, though most such metals had no gap in HSE06 either.", "r²SCAN can give a metal moments that are too large, or that the real one lacks, and can choose the wrong order."], "caution": "Some of these results are doubtful; see the notes after them.", "values": {"band_gap_eV": 0.47, "gap_type": "indirect", "least_direct_gap_eV": 0.54, "sizes_of_the_largest_moments_within_atomic_spheres_μB": {"Ti": 0.73}}, "structure": {"cell": {"a": 6.478, "b": 3.613, "c": 9.156, "beta": 103.5}, "sites": [["Ti", "2e", 0.1261, 0.25, 0.1476], ["Ti", "2e", 0.2902, 0.25, 0.5029], ["Se", "2e", 0.523, 0.25, 0.3177], ["Se", "2e", 0.7478, 0.25, 0.0023], ["Se", "2e", 0.966, 0.25, 0.6577]], "relaxed_in": "r²SCAN", "starting_structure": "a calculated one from the Open Quantum Materials Database"}, "ground_state": {"method": "r²SCAN", "program": "dft", "energy_above_hull_meV_per_atom": 0, "band_gap_eV": 0.0, "magnetic_order": "antiferromagnetic"}, "notes_on_the_results": {"notes": ["HSE06's state is the lower of two that were found with the d or f orbitals filled differently, by 7 meV per atom."]}, "run_times": {"this_property": ["HSE06 single point with band energies, 7 runs (20 atoms, 48 k-points, spin-polarised): from 20 min (bands at 10 k-points) to 27 min (bands at 15 k-points) on 32 vCPUs (AMD EPYC), summing to 2.7 h.", "PBEsol+U single point, 2 runs (20 atoms, 8 k-points, spin-polarised): 14 to 16 s each on 4 vCPUs (AMD EPYC).", "PBEsol+U search for the lowest filling of the orbitals (20 atoms, 8 k-points, spin-polarised, light settings): 6.2 min on 4 vCPUs (AMD EPYC).", "Together these used 86 vCPU-hours."]}}